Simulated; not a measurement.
{"formula": "HfAu4Al2", "space_group": "R-3m", "property": "plasma frequency and Fermi velocity", "method": {"name": "r²SCAN", "program": "The DFT code and BoltzTraP2 26.3.1", "known_error": "In our tests on 28 metals, its plasma frequencies missed the measured ones by 13% in the median and were mostly too high, most of all in the magnets Fe and FeSn, at 1.7 and 2.6 times the measured."}, "notes": ["BoltzTraP2 interpolated the bands from 438 irreducible k-points. The sums over the Fermi surface are at 300 K, without spin–orbit coupling. The plasma frequency is Drude's, unscreened. All electrons are taken to have one mean free path λ, which isn't calculated. Correlations that make electrons heavier are left out."], "values": {"plasma_frequency_eV": 5.37, "rms_fermi_velocity_1e5_m_per_s": 6.55, "resistivity_times_mean_free_path_1e-16_ohm_m2": 12.0, "lowest_plasma_frequency_eV": 4.74, "highest_plasma_frequency_eV": 5.66, "resistivity_times_mean_free_path_along_best_axis_1e-16_ohm_m2": 11.1, "resistivity_times_mean_free_path_along_worst_axis_1e-16_ohm_m2": 14.5}, "structure": {"cell": {"a": 4.345, "c": 23.311}, "sites": [["Hf", "3a", 0, 0, 0], ["Au", "6c", 0, 0, 0.1318], ["Au", "6c", 0, 0, 0.3929], ["Al", "6c", 0, 0, 0.2443]], "relaxed_in": "r²SCAN", "starting_structure": "a calculated one from the Alexandria database"}, "ground_state": {"method": "r²SCAN", "program": "dft", "energy_above_hull_meV_per_atom": 72, "magnetic_order": "none"}, "notes_on_the_results": {"notes": ["The plasma frequency is 5.66 eV in the ab plane and 4.74 along c, with a root mean square of 5.37. On their own k-mesh, these sums have 0.47 states per eV and atom at the Fermi level.", "The resistivity times λ is 11.1 × 10⁻¹⁶ Ω m² in the ab plane and 14.5 along c, with a harmonic mean of 12.0."]}, "run_times": {"this_property": ["r²SCAN single point with band energies, 2 runs (7 atoms, 392 k-points): 12 s (bands at 66 k-points) and 19 s (bands at 169 k-points) on 4 vCPUs (AMD EPYC).", "r²SCAN single point with band energies, 3 runs (7 atoms, 392 k-points): from 7 s (bands at 438 k-points) to 16 s (bands at 320 k-points) on 16 vCPUs, summing to 33 s.", "BoltzTraP2, band interpolation and Boltzmann transport, 3 runs (7 atoms, 6 bands): from 8 s (169 irreducible k-points) to 12 s (438 irreducible k-points) on 4 vCPUs (AMD EPYC), summing to 29 s.", "Together these used 13 vCPU-minutes."]}}